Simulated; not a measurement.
{"material": "amorphous SiO₂/largely crystalline HfO₂ with an oxide layer of 75% Al and 25% Ga", "family": "dipole layers between amorphous silica and largely crystalline hafnia", "design": {"dopant": "Ga", "codopant": "Al", "share": 75}, "added_cations_1e14_per_cm2": {"Al": 5.44, "Ga": 1.81}, "method": "Learned potentials made this structure. NEP89 quenched the two films, and PET-MAD relaxed them, and then, with every mass set to 25 u, melted the middle of the stack at 5000 K, held it at 3200 K for 4.5 ps, cooled it to 1400 K in 9 ps and then to 100 K, and relaxed it. r²SCAN at 500 eV (PAW, Γ point, dipole correction) then relaxed it for up to 12 steps, towards 0.12 eV/Å. Atoms tagged 0 stayed where the potentials put them, and those tagged 2 moved as one body. The undoped stacks' and crystalline oxides' values were calculated beforehand in the DFT code, with the same PAW files. A threshold shift is the vacuum step of a blank, which is the same stack with a layer of HfO₂, less this stack's.", "check_against_measurements": "This method missed its check: for six elements, differences between mean shifts were 0.32 V off, where 0.25 was allowed and predicting no change gives 0.44. That supports a large change's direction, and not its size. The other quantities are unchecked. Measured with Al alone, in other stacks: +40 mV for each 10¹⁴/cm² (Suarez-Segovia et al., IEEE Electron Device Letters), and +0.12 V for 0.56 nm of its oxide (Zheng et al., IEEE Transactions on Electron Devices, 2022). No measured shift was compared for Ga.", "limits": "There is no silicon channel, gate metal or fixed charge, and the layer was put at the interface by hand. The potentials have no explicit long-range electrostatics. PET-MAD's energies favour large dipoles more than r²SCAN's do, so it probably exaggerates differences between layers. The slab's free faces can set its gap. The melt's height is fixed by an assumed volume for each oxide, which the added thickness mostly repeats.", "note": "This is one small glass. Its step scatters from glass to glass by 0.6 to 1.2 V, depending on the layer, so only the mean of many is a prediction. A state's shares are as the DFT code divides it among the atoms, and another division would give other shares.", "zero_of_the_shifts": "The blank only adds HfO₂ to HfO₂, which should shift nothing, yet its vacuum step lies 0.26 ± 0.05 V from that of the stack with no layer, for an unknown cause. So the zero of these shifts is unsure by about that much, and those from the blank were mostly more negative than the measured ones.", "threshold_shift_of_all_cells_V": {"mean": 0.193, "standard_error": 0.076, "cells": 128, "mean_from_the_stack_with_no_layer": 0.458}, "r2SCAN": {"vacuum_step_hafnia_less_silica_eV": -1.826, "slab_gap_eV": 4.112, "highest_filled_state_shares": {"O": 0.96, "Si": 0.0, "Hf": 0.04, "Al": 0.0, "Ga": 0.0}, "lowest_empty_state_shares": {"O": 0.45, "Si": 0.01, "Hf": 0.41, "Al": 0.01, "Ga": 0.12}, "threshold_shift_V": 0.456, "largest_force_left_eV_per_angstrom": 0.112, "dopants": {"Al": {"effective_coordination_number": 3.91, "oxygen_bond_angstrom": 1.778, "share_of_its_oxygens_on_Si": 0.5, "share_of_its_oxygens_on_Hf": 0.64}, "Ga": {"effective_coordination_number": 3.64, "oxygen_bond_angstrom": 1.872, "share_of_its_oxygens_on_Si": 0.5, "share_of_its_oxygens_on_Hf": 0.5}}, "Si_O_Si_bridges": 38, "oxygens_on_one_Si": 21, "O_O_bonds": 0}, "structure_from_the_learned_potentials": {"cell_angstrom": [10.5, 10.5, 29.0], "elements": "O O Si O O O O Si Si O O Si O O O Si O O Si Si Si O O Si O O O Si O O Si Si O O O O O Si Si O O O Si Si O O Si O O Si O O O O O O O O O Si O Si Si O O O O Si Si O O Si Hf O O O Hf Hf O O O Hf O Hf O Hf Hf O O Hf Hf O O O O Hf O O O O Hf Hf O Hf Hf O O O O O O O O O Hf Hf Hf Hf O O O O O Hf O O Hf O O O O Hf O O O Hf Hf O O O Hf O O O Al Ga O O O Al O Ga O O O Al O O Al Al O O O Al", "tags": "10001011101011000110110111110011001110110101000100010101111001010000100011221212111121222222212221121212211211221112122212211111111212221122122111111111111111111111", "positions_angstrom": [[8.943, 3.727, 10.5], [0.514, 7.755, 8.242], [7.578, 5.099, 6.281], [5.448, 2.96, 7.635], [3.678, 4.194, 14.991], [6.96, 9.418, 6.064], [8.226, 6.899, 11.73], [7.202, 7.83, 10.87], [2.938, 0.368, 9.882], [1.35, 4.02, 5.697], [1.933, 0.735, 18.159], [0.034, 3.964, 6.681], [1.685, 0.932, 10.793], [2.632, 0.539, 13.112], [3.249, 5.728, 5.927], [6.077, 6.374, 8.535], [7.47, 6.648, 5.707], [10.056, 6.345, 10.104], [10.411, 3.858, 11.206], [3.808, 7.034, 6.691], [6.319, 2.371, 13.757], [7.822, 1.827, 13.186], [5.039, 7.69, 5.862], [9.3, 2.428, 16.881], [6.141, 1.628, 15.178], [7.969, 8.988, 9.927], [5.104, 1.791, 12.795], [6.401, 5.575, 14.457], [6.71, 7.757, 7.968], [0.316, 5.029, 7.872], [7.932, 0.066, 9.44], [1.715, 6.978, 15.192], [4.504, 6.445, 8.065], [2.979, 3.756, 7.768], [0.008, 3.527, 17.325], [4.054, 10.425, 11.04], [3.187, 5.364, 11.713], [4.164, 3.02, 8.592], [9.805, 6.61, 11.695], [1.792, 2.802, 13.018], [4.05, 3.232, 5.444], [2.123, 6.067, 9.379], [5.555, 2.891, 6.029], [1.313, 1.332, 12.392], [9.461, 0.794, 8.875], [3.743, 1.508, 9.0], [9.966, 0.881, 7.345], [7.543, 0.9, 10.739], [0.534, 10.145, 7.033], [2.902, 4.169, 6.177], [2.411, 9.718, 8.772], [6.307, 6.662, 10.103], [6.595, 4.036, 5.517], [6.425, 4.005, 13.876], [0.008, 2.388, 7.069], [4.799, 9.828, 13.723], [5.846, 5.562, 16.042], [1.343, 3.908, 10.435], [10.308, 5.125, 12.256], [0.559, 6.25, 8.883], [9.084, 4.483, 6.115], [4.163, 0.399, 12.618], [1.488, 8.949, 7.687], [4.084, 4.003, 9.881], [8.576, 0.774, 6.535], [6.12, 1.372, 5.854], [6.996, 5.216, 7.816], [7.029, 0.372, 6.79], [2.716, 4.849, 10.272], [2.605, 8.134, 6.801], [6.599, 0.377, 8.414], [6.583, 7.89, 6.343], [0.308, 9.915, 18.103], [5.402, 9.257, 19.538], [6.493, 5.525, 23.548], [1.574, 0.277, 21.742], [9.222, 3.381, 19.503], [2.685, 9.024, 22.024], [9.433, 8.587, 17.376], [9.351, 3.775, 21.543], [8.953, 5.998, 17.052], [3.801, 5.142, 16.607], [6.326, 8.608, 11.954], [4.103, 4.057, 19.492], [4.051, 2.027, 23.512], [1.85, 7.32, 19.296], [0.099, 0.273, 23.129], [4.104, 0.277, 21.548], [9.3, 2.026, 23.503], [2.688, 2.026, 22.033], [7.935, 5.524, 22.02], [9.298, 5.529, 23.499], [6.495, 9.02, 23.548], [7.105, 7.28, 17.884], [1.242, 2.025, 23.556], [5.35, 0.271, 23.133], [4.102, 3.774, 21.549], [7.09, 10.189, 17.202], [9.308, 2.034, 15.354], [6.82, 3.772, 21.741], [8.042, 7.821, 16.059], [5.348, 7.272, 23.126], [1.482, 5.934, 16.478], [5.349, 3.773, 23.134], [7.937, 2.024, 22.026], [8.262, 5.345, 19.641], [2.817, 9.001, 19.959], [1.571, 3.775, 21.742], [6.338, 8.56, 15.173], [10.327, 2.309, 11.88], [9.349, 7.273, 21.537], [6.821, 0.273, 21.738], [2.712, 3.852, 17.92], [5.396, 6.496, 13.6], [3.802, 0.223, 19.277], [0.096, 3.774, 23.131], [5.682, 10.336, 15.854], [2.685, 5.526, 22.026], [1.241, 5.527, 23.55], [9.353, 0.278, 21.541], [0.831, 8.292, 14.991], [4.099, 7.272, 21.542], [6.494, 2.021, 23.552], [9.019, 7.377, 19.095], [7.966, 1.918, 19.927], [9.589, 1.083, 17.776], [7.016, 0.126, 19.139], [8.075, 3.331, 17.594], [5.178, 4.096, 17.796], [5.621, 5.672, 19.602], [0.448, 2.631, 19.703], [0.096, 7.274, 23.123], [8.025, 8.989, 19.89], [1.568, 7.275, 21.731], [4.051, 9.022, 23.498], [7.935, 9.023, 22.018], [6.933, 5.217, 17.914], [5.41, 1.28, 18.923], [6.819, 7.274, 21.731], [1.243, 9.021, 23.548], [2.636, 4.493, 13.344], [9.3, 9.025, 23.494], [4.05, 5.527, 23.504], [0.122, 0.321, 13.226], [9.081, 0.822, 14.139], [5.076, 7.443, 19.707], [10.486, 7.891, 12.383], [1.729, 8.53, 17.558], [4.148, 9.911, 17.073], [5.674, 8.232, 13.49], [0.26, 6.091, 18.904], [8.48, 2.21, 11.394], [3.811, 7.122, 18.189], [3.094, 2.185, 19.869], [0.194, 8.636, 19.602], [3.373, 8.361, 16.988], [3.306, 7.301, 15.581], [2.812, 5.551, 19.963], [10.409, 9.025, 13.689], [0.062, 5.322, 17.292], [1.592, 5.999, 13.957], [7.824, 6.356, 14.664], [8.901, 9.564, 14.563], [1.752, 2.469, 18.599]]}, "structure_after_r2SCAN": {"cell_angstrom": [10.5, 10.5, 29.0], "elements": "O O Si O O O O Si Si O O Si O O O Si O O Si Si Si O O Si O O O Si O O Si Si O O O O O Si Si O O O Si Si O O Si O O Si O O O O O O O O O Si O Si Si O O O O Si Si O O Si Hf O O O Hf Hf O O O Hf O Hf O Hf Hf O O Hf Hf O O O O Hf O O O O Hf Hf O Hf Hf O O O O O O O O O Hf Hf Hf Hf O O O O O Hf O O Hf O O O O Hf O O O Hf Hf O O O Hf O O O Al Ga O O O Al O Ga O O O Al O O Al Al O O O Al", "tags": "10001011101011000110110111110011001110110101000100010101111001010000100011221212111121222222212221121212211211221112122212211111111212221122122111111111111111111111", "positions_angstrom": [[9.001, 3.7, 10.487], [0.514, 7.755, 8.242], [7.578, 5.099, 6.281], [5.448, 2.96, 7.635], [3.797, 4.173, 14.943], [6.96, 9.418, 6.064], [8.254, 6.905, 11.728], [7.231, 7.824, 10.852], [2.963, 0.357, 9.878], [1.35, 4.02, 5.697], [2.097, 0.686, 18.138], [0.034, 3.964, 6.681], [1.718, 0.926, 10.794], [2.703, 0.528, 13.107], [3.249, 5.728, 5.927], [6.077, 6.374, 8.535], [7.47, 6.648, 5.707], [10.079, 6.317, 10.119], [10.447, 3.848, 11.228], [3.808, 7.034, 6.691], [6.396, 2.354, 13.736], [7.885, 1.774, 13.176], [5.039, 7.69, 5.862], [9.446, 2.394, 16.836], [6.212, 1.625, 15.165], [7.999, 8.973, 9.897], [5.171, 1.78, 12.778], [6.525, 5.561, 14.412], [6.71, 7.757, 7.968], [0.316, 5.029, 7.872], [7.94, 0.056, 9.429], [1.848, 6.948, 15.154], [4.504, 6.445, 8.065], [2.979, 3.756, 7.768], [0.151, 3.499, 17.247], [4.091, 10.416, 11.027], [3.235, 5.394, 11.703], [4.164, 3.02, 8.592], [9.826, 6.591, 11.705], [1.856, 2.782, 13.035], [4.05, 3.232, 5.444], [2.129, 6.071, 9.373], [5.555, 2.891, 6.029], [1.375, 1.319, 12.392], [9.461, 0.794, 8.875], [3.743, 1.508, 9.0], [9.966, 0.881, 7.345], [7.573, 0.881, 10.74], [0.534, 10.145, 7.033], [2.902, 4.169, 6.177], [2.411, 9.718, 8.772], [6.333, 6.65, 10.101], [6.595, 4.036, 5.517], [6.542, 3.986, 13.842], [0.008, 2.388, 7.069], [4.873, 9.82, 13.714], [5.983, 5.547, 16.001], [1.388, 3.919, 10.479], [10.302, 5.106, 12.281], [0.559, 6.25, 8.883], [9.084, 4.483, 6.115], [4.23, 0.386, 12.605], [1.488, 8.949, 7.687], [4.101, 4.009, 9.874], [8.576, 0.774, 6.535], [6.12, 1.372, 5.854], [6.996, 5.216, 7.816], [7.029, 0.372, 6.79], [2.744, 4.871, 10.268], [2.605, 8.134, 6.801], [6.599, 0.377, 8.414], [6.583, 7.89, 6.343], [0.476, 9.859, 18.055], [5.581, 9.209, 19.488], [6.684, 5.481, 23.505], [1.765, 0.233, 21.699], [9.398, 3.347, 19.455], [2.876, 8.98, 21.981], [9.596, 8.542, 17.326], [9.542, 3.731, 21.501], [9.096, 5.958, 16.983], [3.954, 5.108, 16.564], [6.36, 8.615, 11.929], [4.272, 4.009, 19.442], [4.242, 1.983, 23.47], [2.016, 7.262, 19.24], [0.29, 0.23, 23.086], [4.295, 0.234, 21.505], [9.491, 1.982, 23.461], [2.879, 1.983, 21.99], [8.126, 5.48, 21.977], [9.489, 5.486, 23.457], [6.686, 8.976, 23.506], [7.264, 7.248, 17.836], [1.433, 1.981, 23.513], [5.541, 0.227, 23.09], [4.293, 3.73, 21.506], [7.236, 10.142, 17.152], [9.42, 1.996, 15.31], [7.012, 3.728, 21.698], [8.174, 7.811, 16.011], [5.539, 7.228, 23.084], [1.641, 5.909, 16.449], [5.54, 3.729, 23.091], [8.128, 1.98, 21.983], [8.433, 5.316, 19.598], [3.001, 8.933, 19.91], [1.762, 3.731, 21.7], [6.446, 8.545, 15.138], [10.374, 2.297, 11.902], [9.54, 7.23, 21.494], [7.012, 0.229, 21.696], [2.879, 3.796, 17.876], [5.501, 6.478, 13.574], [3.974, 0.164, 19.234], [0.287, 3.731, 23.089], [5.808, 10.316, 15.833], [2.876, 5.482, 21.984], [1.432, 5.483, 23.507], [9.544, 0.234, 21.498], [0.98, 8.278, 14.95], [4.29, 7.228, 21.5], [6.685, 1.977, 23.51], [9.181, 7.343, 19.043], [8.147, 1.879, 19.889], [9.744, 1.052, 17.738], [7.2, 0.094, 19.093], [8.224, 3.29, 17.557], [5.345, 4.053, 17.748], [5.791, 5.639, 19.559], [0.63, 2.624, 19.648], [0.287, 7.23, 23.081], [8.208, 8.96, 19.844], [1.759, 7.231, 21.689], [4.242, 8.978, 23.456], [8.126, 8.979, 21.976], [7.093, 5.182, 17.866], [5.581, 1.224, 18.894], [7.01, 7.23, 21.688], [1.434, 8.977, 23.506], [2.724, 4.465, 13.318], [9.491, 8.981, 23.451], [4.241, 5.483, 23.461], [0.207, 0.292, 13.207], [9.164, 0.787, 14.107], [5.248, 7.4, 19.653], [10.547, 7.858, 12.375], [1.894, 8.485, 17.512], [4.293, 9.86, 17.054], [5.744, 8.219, 13.474], [0.414, 6.058, 18.836], [8.538, 2.18, 11.366], [3.971, 7.06, 18.118], [3.268, 2.138, 19.829], [0.37, 8.595, 19.556], [3.528, 8.311, 16.931], [3.444, 7.271, 15.514], [2.98, 5.505, 19.918], [10.52, 9.001, 13.667], [0.199, 5.288, 17.227], [1.665, 5.95, 13.94], [7.946, 6.347, 14.618], [9.016, 9.528, 14.55], [1.932, 2.417, 18.562]]}, "run_times": ["melt and quench of 2 cells with the learned potential PET-MAD, 64 runs (164 atoms): 2,020 to 6,448 s each on 4 vCPUs (AMD EPYC, Intel Xeon).", "r²SCAN relaxation, 128 runs (164 atoms): 102 to 666 s each on 16 vCPUs (AMD EPYC, Intel Xeon).", "HSE06 single point, 4 runs (164 atoms): 408 to 1,128 s each on 16 vCPUs (AMD EPYC, Intel Xeon)."]}